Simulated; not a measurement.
{"formula": "RhAsP", "space_group": "P2_1/c", "property": "lattice thermal conductivity", "of": {"temperature_K": 600}, "method": {"name": "the phonons' Boltzmann equation with three-phonon, four-phonon and isotope scattering, and wave-like tunnelling between branches, on forces from r²SCAN", "program": "The DFT code, phono3py 4.13 and FourPhonon 1.3, with our own scripts for the force constants", "known_error": "In our test of r²SCAN near 300 K on 44 crystals that are bonded in three dimensions, it lay typically 13% above single crystals' measured values and 50% above polycrystals', and one in ten was off by a factor of 2."}, "notes": ["As and P are ordered here on sites with like surroundings, over which a real sample may mix them at random. The conductivity is the ordered model's. Scattering by disorder is left out, so the disordered alloy's may be several times lower, above all where it mixes unlike masses.", "The conductivity is a mean over directions, for the perfect lattice as it is at 0 K, whether or not that survives to this temperature.", "The force constants were fitted to the forces in 118 randomly displaced supercells, with Born charges found by perturbation theory with r²SCAN.", "The strongest bonds set the cubic forces' share, which says little of a loosely held atom.", "The carriers' medians are weighted by the heat that each mode carries, and that of the free path needn't be the product of the other two. These medians follow whichever modes still carry the heat, so more scattering can raise them.", "Branches are counted from the lowest at each wavevector.", "The phonons' mesh has 729 wavevectors, and a listed mode's share of the heat is that of all its equivalent wavevectors together. The modes nearest Γ also stand for the longer waves that the mesh misses, so their shares, and those of the lowest frequencies, depend on the mesh.", "Tunnelling between branches is in the conductivity, and is left out of the shares of the heat and of the medians.", "The grains' walls are taken to scatter every phonon. The values by axis within one grain include tunnelling.", "Wavevectors q are in the reciprocal axes of the conventional cell."], "structure": {"cell": {"a": 5.943, "b": 5.95, "c": 5.999, "beta": 112.81}, "sites": [["Rh", "4e", 0.2179, 0.0088, 0.208], ["As", "4e", 0.3407, 0.6222, 0.1376], ["P", "4e", 0.1587, 0.1281, 0.8199]], "relaxed_in": "r²SCAN", "starting_structure": "a calculated one, made by putting other elements into a structure from the Materials Project or the Crystallography Open Database and relaxing it with the learned potential PET-OMat"}, "values": {"conductivity_W_per_m_K": 17, "conductivity_by_axis_W_per_m_K": {"a": 16, "b": 18, "c": 17}, "principal_conductivities_W_per_m_K": [16, 17, 18], "isotopically_pure_conductivity_W_per_m_K": 17, "conductivity_in_100_nm_grains_W_per_m_K": 10, "conductivity_by_axis_within_one_100_nm_grain_W_per_m_K": {"a": 9.3, "b": 11, "c": 10}, "frequency_below_which_heat_is_carried_in_100_nm_grains_cm-1": {"50%": 109, "90%": 179}, "percent_of_heat_by_the_lowest_three_branches_in_100_nm_grains": 66, "lattice_thermal_diffusivity_mm2_per_s": 7.0, "isochoric_heat_capacity_MJ_per_m3_K": 2.46, "heat_carriers": {"median_free_path_nm": 63, "median_speed_km_per_s": 3.3, "median_lifetime_ps": 16, "percent_of_heat_capacity_that_carries_half_the_heat": 1.8}, "frequency_below_which_heat_is_carried_cm-1": {"50%": 91, "90%": 161}, "percent_of_heat_by_frequency_cm-1": {"0 to 40": 12, "40 to 60": 18, "60 to 80": 13, "80 to 100": 15, "100 to 120": 14, "120 to 140": 11, "140 to 160": 7, "160 to 180": 4, "180 to 200": 2, "over 200": 4}, "percent_of_heat_by_branch": {"1": 32, "2": 23, "3": 23, "4": 5, "5": 4, "6": 2, "7 to 36": 12}, "modes_that_carry_the_most_heat": [{"branch": 3, "at": "q = (1/9, 0, −1/9)", "equivalent_wavevectors": 2, "frequency_cm-1": 47, "speed_km_per_s": 6.2, "lifetime_ps": 71, "percent_of_heat": 1.8}, {"branch": 1, "at": "q = (1/9, 0, 0)", "equivalent_wavevectors": 2, "frequency_cm-1": 21, "speed_km_per_s": 3.2, "lifetime_ps": 260, "percent_of_heat": 1.7}, {"branch": 1, "at": "q = (0, 1/9, 0)", "equivalent_wavevectors": 2, "frequency_cm-1": 20, "speed_km_per_s": 3.3, "lifetime_ps": 240, "percent_of_heat": 1.6}, {"branch": 3, "at": "q = (0, 0, 1/9)", "equivalent_wavevectors": 2, "frequency_cm-1": 45, "speed_km_per_s": 6.7, "lifetime_ps": 52, "percent_of_heat": 1.5}, {"branch": 1, "at": "q = (0, 0, 1/9)", "equivalent_wavevectors": 2, "frequency_cm-1": 22, "speed_km_per_s": 3.8, "lifetime_ps": 160, "percent_of_heat": 1.4}, {"branch": 3, "at": "q = (0, 1/9, 1/9)", "equivalent_wavevectors": 4, "frequency_cm-1": 59, "speed_km_per_s": 6.4, "lifetime_ps": 32, "percent_of_heat": 1.4}, {"branch": 3, "at": "q = (1/9, 1/9, 0)", "equivalent_wavevectors": 4, "frequency_cm-1": 58, "speed_km_per_s": 6.2, "lifetime_ps": 28, "percent_of_heat": 1.2}, {"branch": 3, "at": "q = (1/9, 1/9, −1/9)", "equivalent_wavevectors": 4, "frequency_cm-1": 65, "speed_km_per_s": 6.5, "lifetime_ps": 25, "percent_of_heat": 1.1}], "heat_capacity_weighted_anharmonic_linewidth_percent_of_frequency": 0.71, "cubic_forces_at_classical_thermal_displacements_percent_of_harmonic": 17, "four_phonon_percent_of_heat_carrying_phonons_scattering": 5, "tunnelling_percent_of_conductivity": 1}, "ground_state": {"method": "r²SCAN", "program": "dft", "energy_above_hull_meV_per_atom": 0, "magnetic_order": "none"}, "notes_on_the_results": {"notes": ["The direction of the lowest principal value lies 5° from the normal to b and c.", "The conductivity would be 6% higher without four-phonon scattering, and 1% lower in the relaxation-time approximation.", "Our own correction for the longest sound waves, which phono3py's mesh samples poorly, gives 10% of the conductivity.", "By the fitted force constants, the lowest optical mode at Γ is 123 cm⁻¹, with 49% of its kinetic energy on As, 36% on Rh and 15% on P; and the lowest mode of the waves that double the cell, at q = (1/2, 0, 0), is 74 cm⁻¹, moving the atoms mostly along c, with 48% of its kinetic energy on Rh, 35% on As and 17% on P. A mode can be low because its atoms are heavy, so these shares needn't show which atom is held most loosely.", "A separate calculation of its harmonic spectrum, by frozen waves, found no imaginary mode at its own wavevectors.", "The remaining notes are on the crystal's structure and ground state.", "At its size, the gap in r²SCAN is typically 20 to 40% too narrow, by our tests, and can be under half the real one."]}, "run_times": {"this_property": ["Drawing of randomly displaced supercells: 1 s on 4 vCPUs (AMD EPYC).", "r²SCAN single point, 92 runs: from 6 s (48 atoms, 2×2×2 k-mesh) to 23 s (60 atoms, 12 k-points) on 16 vCPUs, summing to 20 min.", "r²SCAN single point, 30 runs: from 20 s (36 atoms, 2×2×2 k-mesh) to 33 s (36 atoms, 12 k-points) on 4 vCPUs (AMD EPYC), summing to 13 min.", "r²SCAN DFPT permittivity and Born charges with their ground state (12 atoms, 192 k-points, 810-point k-mesh for the density and further k-points of its own for the field's response): 2.0 min on 16 vCPUs (AMD EPYC).", "phono3py and FourPhonon, phonon Boltzmann transport with three-phonon scattering and randomly sampled four-phonon processes, after a fit of force constants to given forces (12 atoms, 729 three-phonon q-points): 6.4 min on 16 vCPUs (AMD EPYC).", "Together these used 8.3 vCPU-hours."]}}